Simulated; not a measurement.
{"formula": "Y4GeO8", "space_group": "Pnma", "property": "point defect", "of": {"defect": "Mn on Y's site", "site": ["Y", "8d", 0.0975, 0.0067, 0.531]}, "method": {"name": "r²SCAN supercell at one k-point, searched from several starting structures in PBEsol, corrected for its size, and set against HSE06's band edges", "program": "VASP 6.6.1, with our DFT code for the band edges and the permittivity, and pydefect 0.10.1 for the correction", "known_error": "Twenty-nine levels of Ti to Cu, nearly all in tetrahedral semiconductors, were 0.2 eV from measured ones on average, but both in gaps of over 3.5 eV were 0.8 too high; formation energies were 0.5 eV off for Schottky and Frenkel pairs, nearly all in halides, and a like calculation of neutral oxygen vacancies was 0.8 eV off."}, "notes": ["Only the nearest neighbours are listed, so longer bonds may be left out.", "The remaining notes are on the crystal's structure and ground state.", "The gap in r²SCAN is typically 20 to 30% too narrow, by our tests."], "caution": "Some of these results are doubtful; see the notes after them.", "values": {"stable_charges": null, "transition_levels": null, "formation_energy_with_fermi_level_at_valence_band_top_eV": null, "formation_energy_with_fermi_level_in_mid_gap_eV": null}, "structure": {"cell": {"a": 18.201, "b": 7.098, "c": 5.438}, "sites": [["Y", "4c", 0.0202, 0.25, 0.0251], ["Y", "4c", 0.2157, 0.25, 0.0289], ["Y", "8d", 0.0975, 0.0067, 0.531], ["Ge", "4c", 0.3205, 0.25, 0.491], ["O", "4c", 0.1215, 0.25, 0.2767], ["O", "4c", 0.1214, 0.25, 0.7764], ["O", "4c", 0.3356, 0.25, 0.8132], ["O", "4c", 0.4016, 0.25, 0.3114], ["O", "8d", 0.0095, 0.5258, 0.2575], ["O", "8d", 0.2261, 0.5557, 0.8645]], "relaxed_in": "r²SCAN", "starting_structure": "a guess, made by putting other elements into another crystal's structure, and relaxing or resizing it with learned potentials"}, "ground_state": {"method": "r²SCAN", "program": "our DFT code", "energy_above_hull_meV_per_atom": 0, "magnetic_order": "none"}, "notes_on_the_results": {"notes": ["Charges from +4 to −4 were calculated, in a supercell of 104 atoms whose images lie 8.9 Å apart. There, at one mean-value k-point, away from Γ, VASP relaxed 60 defect structures with PBEsol, and then, with r²SCAN, the best at each charge that the defect held. A relaxation stops, often at its first step in the second functional, once it is predicted to gain under 4 meV more in the first or 8 meV in the second, and that gain is counted. One that runs out of steps may have up to 50 meV left. The size correction (after Kumagai and Oba) uses a static permittivity of 11.3 to 15.3 by axis. Of three sites it is on the one that is lowest at a charge of +4, by 0.82 and 2.26 eV in PBEsol. Its other charges were started only there, and on another site its levels may differ.", "The band edges are HSE06's, by our DFT code, 5.0 eV apart. Aligned by the mean electrostatic potential, HSE06's valence-band top lies 0.72 eV below r²SCAN's, and its conduction-band bottom 0.29 eV above r²SCAN's, whose gap is 3.99 eV with the supercell's settings. Unless it is said below, a deep level stays put while those edges move, so its depth changes by that edge's shift.", "The defect's levels aren't settled, since at a charge of +4 a run didn't finish or didn't settle.", "The study goes on without counting those runs of the defect, so none of the numbers below is settled. That leaves no calculated state at a charge of +4, though one there may be stable. It may lie far lower, so any formation energy below may be far too high, and any charge beyond those that were calculated is a guess. As the Fermi level rises through the gap, the defect's charge goes from +3 to +1, then 0, then −1, then −3. (+3/+1) lies 0.60 eV above the valence-band top and 4.40 eV below the conduction-band bottom. It takes more than one electron at once (negative U), and there the charge +2 lies 0.35 eV higher. (+1/0) lies 1.22 eV above the valence-band top and 3.78 eV below the conduction-band bottom. (0/−1) lies 3.23 eV above the valence-band top and 1.77 eV below the conduction-band bottom. (−1/−3) lies 3.63 eV above the valence-band top and 1.37 eV below the conduction-band bottom. It takes more than one electron at once (negative U), and there the charge −2 lies 0.45 eV higher.", "At a charge of +3, with one unpaired electron and 61% of the atoms' spin on one Mn, it has 5 O at 1.79 to 1.94 Å, where Y had 6 O at 2.20 to 2.49 Å (of which 1 O is now 3.11 Å away), and lies 0.5 Å off the site. At a charge of +1, with three unpaired electrons and 94% of the atoms' spin on one Mn, it has 5 O at 1.83 to 2.00 Å, where Y had 6 O at 2.20 to 2.49 Å (of which 1 O is now 3.13 Å away), and lies 0.5 Å off the site. At a charge of 0, with four unpaired electrons and 96% of the atoms' spin on one Mn, it has 5 O at 1.88 to 2.56 Å, where Y had 6 O at 2.20 to 2.49 Å (of which 1 O is now 3.29 Å away), and lies 0.7 Å off the site. At a charge of −1, with five unpaired electrons and 95% of the atoms' spin on one Mn, it has 5 O at 2.06 to 2.27 Å, where Y had 6 O at 2.20 to 2.49 Å (of which 1 O is now 2.94 Å away), and lies 0.3 Å off the site. At a charge of −3, with five unpaired electrons and 95% of the atoms' spin on one Mn, it has 5 O at 2.03 to 2.28 Å, where Y had 6 O at 2.20 to 2.49 Å (of which 1 O is now 2.95 Å away), and lies 0.3 Å off the site.", "Formation energy, not settled: 0.54 eV with the Fermi level in mid-gap (−1.89 eV at the valence-band top and −3.98 eV at the conduction-band bottom), under the conditions of growth that favour the defect most, with chemical potentials, counted from the elements at 0 K, of −1.87 eV for Mn and −6.09 eV for Y, in equilibrium with solid Y₂GeO₅ from the Materials Project and solid YMnO₃ from the Materials Project. Where the energy is below zero, the defect would form until it had moved the Fermi level.", "At a charge of −3 the defect can capture a hole from the valence-band top, which frees 3.18 eV. Its luminescence isn't settled, since its levels aren't, so these numbers are only for information. The atoms then move, by 3.3 amu^½ Å in mass-weighted distance, and give 0.97 eV to phonons, so the emission peaks at 2.20 eV. Of that relaxation, 0.19 eV is the correction for the cell's size, mostly for the ions' polarisation beyond it. The motion and its forces are only those within the cell. By the forces that set off that motion, the phonons' mean energy is 45 meV, and so the Huang–Rhys factor is 22. That makes the band 0.49 eV wide at half its height in the cold, and 0.59 eV at 300 K. The two states' parabolas cross 1.2 eV up, which is the classical barrier to capture without light. Any error in HSE06's gap passes into these energies. This capture is at the level (−2/−3), 3.18 eV above the valence-band top and 1.83 eV below the conduction-band bottom. That isn't among the levels above, since the state at a charge of −2 misses being stable by 0.45 eV where it comes nearest. In that state, with four unpaired electrons and 96% of the atoms' spin on one Mn, it has 5 O at 1.86 to 2.52 Å, where Y had 6 O at 2.20 to 2.49 Å (of which 1 O is now 3.26 Å away), and lies 0.6 Å off the site.", "At a charge of +4, +2, +1, −2 and −4 at least one starting structure didn't settle, or rearranged the whole cell, and is left out. Where Mn has a partly filled d or f shell, its levels are less sure, since r²SCAN misplaces such a shell. The spin isn't settled, since with three unpaired electrons the charge of +3 lies only about 0.07 eV higher than with one."]}, "run_times": {"this_property": ["Our DFT code, r²SCAN single point (52 atoms, 16 k-points): 28 s on 4 vCPUs (Intel Xeon).", "Our DFT code, HSE06 single point with band energies (52 atoms, 12 k-points, bands at 1 k-point): 2.0 min on 32 vCPUs (AMD EPYC).", "Our DFT code, r²SCAN single point with band energies (52 atoms, 24 k-points, bands at 4 k-points): 14 s on 16 vCPUs (AMD EPYC).", "Our DFT code, r²SCAN DFPT Γ-point phonons, permittivity and Born charges with their ground state (52 atoms, 16 k-points, further k-points of its own for the field's response): 5.3 min on 16 vCPUs (Intel Xeon).", "pydefect, finite-size charge corrections, 61 runs: 2 to 4 s each on 4 vCPUs, summing to 2.6 min.", "Its runs, timed or not, include those on the perfect crystal, and any on an element, but not those behind its hull of competing phases."]}}